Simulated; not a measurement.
{"formula": "La3CuIn3Ge2", "space_group": "P-62m", "property": "relaxed structure and formation energy", "method": {"name": "r²SCAN", "program": "dft", "known_error": "On alloys and other crystals with few anions or none in our tests, it missed measured formation enthalpies by 0.05 eV per atom and volumes by 1.5% on average. Its competing phases and elements may have used any of our builds. Put on one zero, their energies agreed within 0.13 meV per atom in nine of ten, but about one magnetic run in fifty ended in another state."}, "notes": ["A learned potential took the relaxation's first steps, and DFT finished it. No distortion of lower symmetry was looked for, except any that an order of spins or orbitals brings, so the crystal may be unstable against one.", "The hull is built from a list of measured and predicted phases of these elements, in the same method. Most of those were relaxed by a learned potential and then loosely by DFT, which in a few left the potential's cell as it was.", "In our tests the cohesive energies of 22 transition metals missed by 0.4 eV per atom on average, and a compound carries its elements' errors in proportion.", "The states at the Fermi level are averaged over about 0.1 eV.", "The formation energy is relative to double hcp La, fcc Cu, tetragonal In and diamond Ge.", "Our list of phases has no other structure of this formula, so none was compared."], "structure": {"cell": {"a": 7.625, "c": 4.439}, "sites": [["La", "3f", 0.4028, 0, 0], ["Cu", "1a", 0, 0, 0], ["In", "3g", 0.7646, 0, 0.5], ["Ge", "2d", "1/3", "2/3", 0.5]], "relaxed_in": "r²SCAN", "before_relaxation": {"source": "a calculated one from the Alexandria database", "space_group": "P-62m", "cell": {"a": 7.664, "c": 4.446}, "sites": [["La", "3f", 0.4031, 0, 0], ["Cu", "1a", 0, 0, 0], ["In", "3g", 0.7625, 0, 0.5], ["Ge", "2d", "1/3", "2/3", 0.5]]}}, "values": {"formation_energy_eV_per_atom": -0.707, "energy_above_hull_meV_per_atom": 37, "cohesive_energy_eV_per_atom": 4.11, "band_gap_eV": 0.0, "states_at_fermi_level_per_eV_per_atom": 0.57, "unenhanced_sommerfeld_coefficient_mJ_per_K2_per_mol_of_atoms": 1.34, "density_g_per_cm3": 7.21, "volume_Å3_per_atom": 24.84, "magnetic_order": "none", "dimensions_of_bonding": 3, "is_polar": false, "nearest_neighbours_Å": {"Cu–In": 2.85, "In–Ge": 2.99, "La–Cu": 3.07}, "neighbours": {"La": "1 Cu at 3.07 Å, 4 Ge at 3.21 Å, 6 In (4 at 3.47 and 2 at 3.54 Å) and 4 La at 4.02 Å", "Cu": "6 In at 2.85 Å and 3 La at 3.07 Å", "In": "2 Cu at 2.85 Å, 2 Ge at 2.99 Å, 2 In at 3.11 Å and 6 La (4 at 3.47 and 2 at 3.54 Å)", "Ge": "3 In at 2.99 Å and 6 La at 3.21 Å"}, "lowest_mixture_of_other_formulas": [{"formula": "LaIn2", "space_group": "Imma", "share_of_atoms": 0.5, "formation_energy_eV_per_atom": -0.67, "structure_is_from": "the Materials Project"}, {"formula": "La3Cu2Ge4", "space_group": "C2/m", "share_of_atoms": 0.5, "formation_energy_eV_per_atom": -0.818, "structure_is_from": "Alexandria"}], "energy_above_that_mixture_meV_per_atom": 37}, "notes_on_the_results": {"notes": ["No lower state came from starting with parallel or opposed spins."]}, "run_times": {"relaxation_and_ground_state": ["The learned potential PET-MAD, first guess at the structure, which DFT may not use (9 atoms): 9 s on 4 vCPUs (Intel Xeon).", "r²SCAN single point, 9 runs: from 8 s (9 atoms, 200 k-points, light settings) to 31 s (18 atoms, 100 k-points, spin-polarised, light settings) on 4 vCPUs (AMD EPYC), summing to 3.1 min.", "r²SCAN single point, 3 runs (18 atoms, spin-polarised, light settings): from 26 s (100 k-points) to 45 s (144 k-points) on 16 vCPUs (AMD EPYC), summing to 1.8 min.", "r²SCAN relaxation (9 atoms, 225 k-points, 4 steps): 24 s on 4 vCPUs (AMD EPYC).", "r²SCAN single point with band energies (9 atoms, 225 k-points, bands at 116 k-points): 15 s on 16 vCPUs (AMD EPYC).", "Together these used 47 vCPU-minutes."]}}